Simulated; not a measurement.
{"reaction": "SnCl3(OH) → SnCl3 + OH", "what": "Loss of OH from trichloro(hydroxo)tin as a radical, in the gas", "ligands": {"OH": "hydroxo"}, "about": "Each species is calculated as one uncharged molecule in vacuum, in its lowest form found, whatever its form in a real solid, liquid or vapour. Molecules are chosen to fill series, and some have never been made.", "series": ["Loss of OH from MCl3(OH) as a radical, in the gas", "Loss of X from SnCl3X as a radical, in the gas", "Loss of OH from Sn(OH)Z3 as a radical, in the gas", "Loss of OH from Sn(OH)ₙCl₄₋ₙ as a radical, in the gas"], "method": {"program": "The DFT code, in Gaussian basis sets, with all electrons and scalar relativity (X2C).", "structures": "Shapes, conformers and spins were searched with the learned potential OrbMol-v2. The lowest few of each spin were then relaxed in PBE0-D3(BJ), which also gave the harmonic vibrations. That used x2c-TZVPPall on C and H, and the energies' basis on other atoms.", "energies": "Single points on those structures, each with a search for lower electronic states, in x2c-TZVPPall (quadruple zeta from K on) with added diffuse functions, and with no counterpoise correction. Open shells are unrestricted, and so is a singlet where that lowers it. Each species has the spin that is lowest in ωB97M-V, which is the main method. ωB97M(2) is a double hybrid.", "CCSD(T)": "On restricted Hartree–Fock orbitals, in x2c-TZVPPall, plus MP2's change on going to x2c-QZVPPall with added diffuse functions. Hf to Hg instead have cc-pwCVTZ-PP and cc-pwCVQZ-PP, with core potentials. The valence is correlated, with any shells just under it, and the rest is frozen. It isn't extrapolated to a complete basis.", "thermal_terms": "An ideal gas at 1 bar, of rigid rotors with PBE0-D3(BJ)'s unscaled harmonic vibrations. The entropy of modes under about 100 cm⁻¹ is damped by Grimme's formula. Only one conformer counts, so entropies and free energies of floppy molecules are rough. All the methods share these terms, and the spin–orbit shift.", "charges_and_bond_orders": "Intrinsic charges and spin populations come from the DFT code's own form of intrinsic atomic orbitals, and bond orders are Wiberg–Mayer indices in similar orbitals.", "spin_orbit_coupling": "Its shift is that of self-consistent two-component PBE0, in a triple-zeta basis with spin–orbit core potentials on heavy atoms. A light degenerate radical has its first-order lowering instead, and a free F, Cl or Br atom has its hydride's shift plus that lowering (an atom's from the DFT code's built-in PBE atom)."}, "check_against_measurements": "This reaction counts as unchecked, as the check had too few cases like it. On 36 measured main-group bond enthalpies (nearly all to H, halogens or alkyls, and none of them to Ga or In), ωB97M-V is off by a mean of 10 kJ/mol (3.1%), and passes the marks that were set beforehand.", "check_of_the_search": "Of 139 random reactions that were searched again, with 2.5 times the effort and other random starts, 0 of 263 species and 2 of 32 saddles came out over 4 kJ/mol lower. The largest fall in a barrier was 41 kJ/mol (13%). The reaction enthalpies moved by a mean of 0.1 kJ/mol (0.04%). That leaves out 1 whose repeat hadn't ended.", "products_less_reactants": {"enthalpy_at_298_K_kJ_per_mol": {"ωB97M-V": 353.8, "PBE0-D3(BJ)": 338.8, "r²SCAN-D4": 338.6, "ωB97M(2)": 364.2, "CCSD(T)": 359.9}, "agreement": "The 5 values agree on its sign. They span 26 kJ/mol, or 7% of ωB97M-V's.", "its_parts_kJ_per_mol": {"ωB97M-V electronic energy": 364.1, "spin–orbit shift": -1.1, "PBE0-D3(BJ) zero-point energy": -12.7, "heating to 298 K": 3.5}, "PBE0-D3(BJ)_entropy_at_298_K_J_per_mol_K": 138, "ωB97M-V_Gibbs_energy_at_1_bar_kJ_per_mol": {"298 K": 313, "500 K": 284, "700 K": 256}, "D3(BJ)_dispersion's_part_of_PBE0's_value_kJ_per_mol": 4.2}, "the_broken_bond_in_PBE0-D3(BJ)": {"ligand": "OH", "distances_Å": {"Sn–O": 1.935}, "bond_order": 0.76, "relaxed_force_constant_N_per_m": 361, "ligand's_intrinsic_charge_e": -0.44, "ligand's_Bader_charge_e": -0.58, "electronic_energy_to_part_the_unrelaxed_fragments_kJ_per_mol": 352, "their_relaxation_afterwards_kJ_per_mol": {"the rest": -5, "the ligand": 0}}, "ceilings_on_the_rate": {"method": "A rough ceiling, as no path was searched: the equilibrium constant, times the rate at which the two products would rejoin if every collision of hard spheres 5 Å across did so, and at most kT/h. A barrier to rejoining, a change of spin or the need to line up makes the real rate lower, perhaps by powers of ten. It's the forward rate alone, in the high-pressure limit, so a small molecule at a reactor's pressure can be far slower, and a surface far faster. The rates aren't checked against measurements, and an error of 10 kJ/mol changes one 8-fold at 300 °C. The methods share their entropies, whose error can be tenfold too, and isn't in the spread.", "200 °C": {"log10_of_the_rate_per_s": {"ωB97M-V": -21.8, "PBE0-D3(BJ)": -20.1, "r²SCAN-D4": -20.1, "ωB97M(2)": -22.9, "CCSD(T)": -22.5}, "spread_across_methods_in_powers_of_ten": 2.8, "in_ωB97M-V": {"set_by": "the products' parting", "ΔH_kJ_per_mol": 353, "log10_of_the_prefactor_of_exp(−ΔH/RT)_per_s": 17.2}}, "300 °C": {"log10_of_the_rate_per_s": {"ωB97M-V": -15.0, "PBE0-D3(BJ)": -13.6, "r²SCAN-D4": -13.6, "ωB97M(2)": -15.9, "CCSD(T)": -15.5}, "spread_across_methods_in_powers_of_ten": 2.3, "in_ωB97M-V": {"set_by": "the products' parting", "ΔH_kJ_per_mol": 353, "log10_of_the_prefactor_of_exp(−ΔH/RT)_per_s": 17.1}}, "400 °C": {"log10_of_the_rate_per_s": {"ωB97M-V": -10.2, "PBE0-D3(BJ)": -9.1, "r²SCAN-D4": -9.0, "ωB97M(2)": -11.0, "CCSD(T)": -10.7}, "spread_across_methods_in_powers_of_ten": 2.0, "in_ωB97M-V": {"set_by": "the products' parting", "ΔH_kJ_per_mol": 352, "log10_of_the_prefactor_of_exp(−ΔH/RT)_per_s": 17.1}}}, "species": [{"species": "SnCl3(OH)", "name": "trichloro(hydroxo)tin", "formula": "HCl3OSn", "spin": "singlet", "starts_relaxed": {"by the learned potential": 24, "by DFT, until clearly higher": 4}, "in_PBE0-D3(BJ)": {"bonds_to_the_centre": [{"ligand": "Cl", "count": 3, "distances_Å": {"Sn–Cl": 2.291}, "bond_order": 0.85, "relaxed_force_constant_N_per_m": 212, "ligand's_intrinsic_charge_e": -0.34}, {"ligand": "OH", "count": 1, "distances_Å": {"Sn–O": 1.935}, "bond_order": 0.76, "relaxed_force_constant_N_per_m": 361, "ligand's_intrinsic_charge_e": -0.44}], "angles_degrees": {"Cl–Sn–Cl": [109, 110, 111], "Cl–Sn–O": [109, 110]}, "centre's_charge_e": {"intrinsic": 1.46, "Bader": 2.18}, "dipole_moment_D": 1.3, "highest_filled_level_eV": -9.65, "orbital_gap_eV": 6.81, "zero_point_energy_kJ_per_mol": 43.5, "entropy_at_298_K_J_per_mol_K": 394, "strongest_harmonic_infrared_bands_[cm⁻¹,km/mol]": [[120, 42], [402, 148], [656, 78], [885, 79], [3885, 104]], "atoms_Å": "Sn 0.000 0.000 0.000; Cl 0.208 -1.450 -1.761; Cl -0.083 2.139 -0.809; Cl -1.902 -0.489 1.197; O 1.534 -0.162 1.168; H 1.301 -0.524 2.027"}}, {"species": "SnCl3", "name": "tin trichloride", "formula": "Cl3Sn", "spin": "doublet", "⟨S²⟩_in_ωB97M-V": 0.755, "starts_relaxed": {"by the learned potential": 16, "by DFT, until clearly higher": 3}, "in_PBE0-D3(BJ)": {"bonds_to_the_centre": [{"ligand": "Cl", "count": 3, "distances_Å": {"Sn–Cl": 2.331}, "bond_order": 0.89, "relaxed_force_constant_N_per_m": 207, "ligand's_intrinsic_charge_e": -0.33}], "angles_degrees": {"Cl–Sn–Cl": [108]}, "centre's_charge_e": {"intrinsic": 1.0, "Bader": 1.58}, "centre's_intrinsic_spin_population": 0.59, "dipole_moment_D": 1.97, "highest_filled_level_eV": -7.72, "orbital_gap_eV": 2.65, "zero_point_energy_kJ_per_mol": 8.3, "entropy_at_298_K_J_per_mol_K": 348, "strongest_harmonic_infrared_bands_[cm⁻¹,km/mol]": [[118, 6], [345, 10], [366, 146]], "atoms_Å": "Sn 0.000 0.000 0.000; Cl -1.473 1.237 1.317; Cl 0.089 1.012 -2.099; Cl 2.119 0.175 0.958"}}, {"species": "OH", "name": "hydroxyl radical", "formula": "HO", "smiles": "[OH]", "spin": "doublet", "⟨S²⟩_in_ωB97M-V": 0.753}], "run_times": ["search over shapes, conformers and spins, with the learned potential OrbMol-v2, 3 runs (2 to 6 atoms): 14 to 23 s each on 4 vCPUs (AMD EPYC, Intel Xeon).", "PBE0-D3(BJ) relaxations and vibrations, in the DFT code, 3 runs (2 to 6 atoms): 5 to 363 s each on 4 vCPUs (AMD EPYC).", "single points in four functionals, with PBE0's charges and bond orders, in the DFT code, 3 runs (2 to 6 atoms): 8 to 75 s each on 4 vCPUs (AMD EPYC).", "PBE0 single points without and with spin–orbit coupling, in the DFT code, 3 runs (2 to 6 atoms): 4 to 43 s each on 4 vCPUs (AMD EPYC).", "CCSD(T) in a triple-zeta basis, and MP2 in a quadruple-zeta one, in the DFT code, 2 runs (4 to 6 atoms): 40 to 57 s each on 8 vCPUs (AMD EPYC).", "CCSD(T) in a triple-zeta basis, and MP2 in a quadruple-zeta one, in the DFT code (2 atoms): 3 s on 4 vCPUs (AMD EPYC).", "PBE0-D3(BJ) single points of the two unrelaxed fragments, in the DFT code (4 atoms): 10 s on 4 vCPUs (AMD EPYC)."]}